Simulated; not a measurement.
{"formula": "Sr5Mn3O12F", "space_group": "P6_3/m", "property": "electric field gradients and quadrupole couplings", "method": {"name": "r²SCAN+U (U = 1.7 eV on Mn)", "program": "dft", "known_error": "In our tests on 74 crystals, none a known magnet or with a U, 83 quadrupole couplings lay typically 10% from the measured ones, but small ones can be far off, and in four salts with nearly degenerate d orbitals Fe's Mössbauer splittings were mostly 1.6 to 3 times too large."}, "notes": ["The gradients are for atoms at rest. Vzz is the tensor's principal value of largest size. A coupling is the size of eQVzz/h, for the isotope's tabulated quadrupole moment Q (Stone, IAEA, INDC(NDS)-0833, 2021). A site's number counts its element's sites in the structure's order.", "The gradients are those of the magnetic state, whose order, uneven filling of the orbitals or slight distortion can give a site a gradient or an asymmetry that the structure's symmetry forbids. Where it makes a site's atoms differ, the largest is given. An NQR line leaves out the hyperfine field of that order, which would split it.", "The remaining notes are on the crystal's structure and ground state.", "In our tests on oxides, the gap in r²SCAN with a U missed measured ones by 0.5 eV on average, and was about as often too wide as too narrow.", "r²SCAN+U can choose the wrong magnetic order, or give one to a crystal that really has none."], "caution": "The crystal's structure or ground state is in some doubt; see the notes after the results.", "structure": {"cell": {"a": 9.925, "c": 7.433}, "sites": [["Sr", "4f", "1/3", "2/3", 0.0017], ["Sr", "6h", 0.2508, 0.011, 0.25], ["Mn", "6h", 0.0304, 0.6321, 0.25], ["O", "6h", 0.126, 0.5307, 0.25], ["O", "6h", 0.482, 0.3169, 0.25], ["O", "12i", 0.0934, 0.7506, 0.0695], ["F", "2a", 0, 0, 0.25]], "relaxed_in": "r²SCAN+U (U = 1.7 eV on Mn)", "starting_structure": "a guess, made by putting other elements into another crystal's structure, and relaxing or resizing it with learned potentials"}, "values": {"sites": {"Sr1": {"Vzz_1e21_V_per_m2": -5.8, "asymmetry": 0.0, "isotope": "87Sr", "quadrupole_coupling_size_MHz": 42.8, "highest_NQR_line_MHz": 7.13}, "Sr2": {"Vzz_1e21_V_per_m2": 2.17, "asymmetry": 0.79, "isotope": "87Sr", "quadrupole_coupling_size_MHz": 16.0, "highest_NQR_line_MHz": 2.53}, "Mn": {"Vzz_1e21_V_per_m2": -1.07, "asymmetry": 0.24, "Vzz_axis": "at right angles to c", "isotope": "55Mn", "quadrupole_coupling_size_MHz": 8.56, "highest_NQR_line_MHz": 2.54}, "O1": {"Vzz_1e21_V_per_m2": 7.81, "asymmetry": 0.09, "isotope": "17O", "quadrupole_coupling_size_MHz": 4.84, "highest_NQR_line_MHz": 1.45}, "O2": {"Vzz_1e21_V_per_m2": 6.97, "asymmetry": 0.21, "isotope": "17O", "quadrupole_coupling_size_MHz": 4.31, "highest_NQR_line_MHz": 1.28}, "O3": {"Vzz_1e21_V_per_m2": 7.6, "asymmetry": 0.16, "isotope": "17O", "quadrupole_coupling_size_MHz": 4.71, "highest_NQR_line_MHz": 1.41}, "F": {"Vzz_1e21_V_per_m2": -0.96, "asymmetry": 0.0}}}, "ground_state": {"method": "r²SCAN+U", "program": "dft", "energy_above_hull_meV_per_atom": 4, "magnetic_order": "ferromagnetic", "kind_of_order_is_decided_in_this_method": false}, "notes_on_the_results": {"notes": ["By Löwdin's projections, Mn's d orbitals hold 5.10 electrons, and dxy + dx²−y² − (dxz + dyz)/2 − dz² is +0.04, with z along the axis of Vzz. These counts move charge from anions to cations, so they compare only between sites with like neighbours, and to about 0.03 electron. A positive imbalance makes Vzz more positive, but uneven p orbitals, which aren't counted, often outweigh it.", "The remaining notes are on the crystal's structure and ground state.", "The magnetic order is undecided, since the lowest states are too close to rank with confidence.", "The gap depends on the order: in r²SCAN+U and on the same k-points, another state, with opposed spins and no net moment, has a gap that is 0.07 eV wider.", "The electrons with a U may settle in several states, and this is the lowest that a search found in this cell."]}, "run_times": {"this_property": ["r²SCAN+U single point with electric field gradients (42 atoms, 80 k-points, spin-polarised): 64 s on 16 vCPUs (AMD EPYC).", "r²SCAN+U single point (42 atoms, 80 k-points, spin-polarised): 68 s on 16 vCPUs (AMD EPYC).", "Together these used 35 vCPU-minutes."]}}